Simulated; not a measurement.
{"formula": "MgRh2B", "space_group": "Pmma", "property": "relaxed structure and formation energy", "method": {"name": "r²SCAN", "program": "dft", "known_error": "On alloys and other crystals with few anions or none in our tests, it missed measured formation enthalpies by 0.05 eV per atom and volumes by 1.5% on average. Its competing phases and elements may have used any of our builds. Put on one zero, their energies agreed within 0.13 meV per atom in nine of ten, but about one magnetic run in fifty ended in another state."}, "notes": ["A learned potential took the relaxation's first steps, and DFT finished it. No distortion of lower symmetry was looked for, except any that an order of spins or orbitals brings, so the crystal may be unstable against one.", "The hull is built from a list of measured and predicted phases of these elements, in the same method. Most of those were relaxed by a learned potential and then loosely by DFT, which in a few left the potential's cell as it was.", "In our tests the cohesive energies of 22 transition metals missed by 0.4 eV per atom on average, and a compound carries its elements' errors in proportion.", "The states at the Fermi level are averaged over about 0.1 eV.", "A label such as Rh1 counts that element's sites, in the structure's order.", "The formation energy is relative to hcp Mg, fcc Rh and α-rhombohedral B.", "Our list of phases has no other structure of this formula, so none was compared."], "caution": "Some of these results are doubtful; see the notes after them.", "structure": {"cell": {"a": 5.221, "b": 2.9, "c": 6.838}, "sites": [["Mg", "2e", 0.25, 0, 0.2985], ["Rh", "2b", 0, 0.5, 0], ["Rh", "2f", 0.25, 0.5, 0.6393], ["B", "2e", 0.25, 0, 0.854]], "relaxed_in": "r²SCAN", "before_relaxation": {"source": "a calculated one from the Open Quantum Materials Database", "space_group": "Pmma", "cell": {"a": 5.261, "b": 2.917, "c": 6.885}, "sites": [["Mg", "2e", 0.25, 0, 0.2982], ["Rh", "2b", 0, 0.5, 0], ["Rh", "2f", 0.25, 0.5, 0.638], ["B", "2e", 0.25, 0, 0.8538]]}}, "values": {"formation_energy_eV_per_atom": -0.54, "energy_above_hull_meV_per_atom": 37, "cohesive_energy_eV_per_atom": 5.24, "band_gap_eV": 0.0, "states_at_fermi_level_per_eV_per_atom": 0.3, "unenhanced_sommerfeld_coefficient_mJ_per_K2_per_mol_of_atoms": 0.71, "density_g_per_cm3": 7.73, "volume_Å3_per_atom": 12.94, "magnetic_order": "none", "dimensions_of_bonding": 3, "is_polar": false, "nearest_neighbours_Å": {"Rh–B": 2.06, "Mg–Rh": 2.74}, "neighbours": {"Mg": "10 Rh (2 at 2.74, 4 at 2.82 and 4 at 3.02 Å), 2 B at 2.81 Å and 2 Mg at 2.90 Å [1 more B at 3.04 Å]", "Rh1": "4 B at 2.19 Å, 6 Rh (2 at 2.61, 2 at 2.79 and 2 at 2.90 Å) and 4 Mg at 2.82 Å", "Rh2": "2 B at 2.06 Å (89° apart), 6 Mg (2 at 2.74 and 4 at 3.02 Å) and 4 Rh (2 at 2.79 and 2 at 2.90 Å)", "B": "6 Rh (2 at 2.06 and 4 at 2.19 Å) and 2 Mg at 2.81 Å"}, "lowest_mixture_of_other_formulas": [{"formula": "Mg2Rh5B3", "space_group": "P4/mbm", "share_of_atoms": 0.5, "formation_energy_eV_per_atom": -0.557, "structure_is_by_analogy": true}, {"formula": "Mg3Rh5B2", "space_group": "P4/mbm", "share_of_atoms": 0.5, "formation_energy_eV_per_atom": -0.598, "structure_is_from": "the Materials Project"}], "energy_above_that_mixture_meV_per_atom": 37}, "notes_on_the_results": {"notes": ["In a separate calculation of its elastic constants at 0 K, a strain lowered the structure's energy, so it came out mechanically unstable. These values are for it undistorted.", "The relaxed crystal is itself among the listed phases, one from OQMD.", "No lower state came from starting with parallel spins."]}, "run_times": {"relaxation_and_ground_state": ["The learned potential PET-MAD, first guess at the structure, which DFT may not use (8 atoms): 9 s on 4 vCPUs (AMD EPYC).", "r²SCAN single point, 5 runs (8 atoms): from 7 s (96 k-points, spin-polarised) to 16 s (320 k-points, spin-polarised, light settings) on 4 vCPUs (AMD EPYC), summing to 56 s.", "r²SCAN relaxation (8 atoms, 360 k-points, 5 steps): 8 s on 16 vCPUs (AMD EPYC).", "r²SCAN single point with band energies (8 atoms, 440 k-points, bands at 350 k-points): 8 s on 16 vCPUs (AMD EPYC).", "Together these used 8.6 vCPU-minutes."]}}